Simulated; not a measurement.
{"formula": "Sb2AsP", "space_group": "Pm", "property": "Bader charges", "method": {"name": "r²SCAN+rVV10, with Bader's analysis of the density", "program": "our DFT code", "known_error": "In our tests on over 100 crystals, our DFT code's and VASP's mean charges of an element differed by 0.01 e in the median, and by about 0.3 e at most, in perchlorates, where our DFT code's match a calculation with all the electrons."}, "notes": ["Sites are numbered by element in the order of the structure's list, and are given only where an element's atoms differ by 0.05 e or more.", "A Bader charge is not an oxidation state: in a salt it's usually smaller, and in an alloy it also counts how the atoms share the space.", "Our own script averages the atoms' charges, and gives any maximum of the density on a bond between two like atoms of a non-metal or metalloid to those atoms.", "Electrons between the atoms, as in an electride, count as an atom's unless the density has a maximum there.", "The values leave out spin–orbit coupling."], "values": {"mean_charges_e": {"Sb": 0.55, "As": -0.45, "P": -0.65}, "charges_of_unlike_sites_e": {"Sb1": 0.58, "Sb2": 0.52}, "mean_basin_volumes_Å3": {"Sb": 25.1, "As": 24.5, "P": 24.0}}, "structure": {"cell": {"a": 4.253, "b": 3.992, "c": 5.839, "beta": 95.01}, "sites": [["Sb", "1a", 0, 0, 0], ["Sb", "1b", 0.4889, 0.5, 0.4875], ["As", "1a", 0.9237, 0, 0.5298], ["P", "1b", 0.407, 0.5, 0.0386]], "relaxed_in": "r²SCAN+rVV10", "starting_structure": "a calculated one from the Alexandria database"}, "ground_state": {"method": "r²SCAN+rVV10", "program": "our DFT code", "energy_above_hull_meV_per_atom": 48, "magnetic_order": "none"}, "run_times": {"this_property": ["Our DFT code, r²SCAN+rVV10 single point with Bader charges (4 atoms, 2,160 k-points): 20 s on 16 vCPUs (AMD EPYC)."]}}